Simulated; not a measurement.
{"property": "adsorption energy", "adsorbate": "WF6", "adsorbate_name": "tungsten hexafluoride", "adsorbate_formula": "F6W", "surface": "bare Re(0001)", "series": ["Adsorption of WF6 on the close-packed faces of bare metals, changing the metal"], "definition": "The energy of the slab with one adsorbate, less those of the relaxed clean slab and the free adsorbate, so that a negative one means binding. It has no zero-point, thermal or spin–orbit term.", "method": "Plane-wave PAW DFT, with a dipole correction and Gaussian smearing of 0.2 eV, extrapolated to none. r²SCAN+rVV10 relaxed the slabs at a cutoff of 570 eV with a shifted 2×2 mesh, and their energies are single points with a Γ-centred 3×3 mesh. rev-vdW-DF2 and vdW-DF2 each relaxed the lowest structure and its references again, with no search of its own (so a looser form may be lower in it) and with the slab scaled to its own lattice, at 510 eV (570 for vdW-DF2). The free adsorbate is in a box, at Γ with 0.01 eV of smearing. The DFT code's cutoffs are the middle of a smooth edge, and its single points have its search for lower electronic states. The slab's runs have no spin, and that with the adsorbate was tested for a magnetic state.", "slab": "The slab was cut from the bulk crystal, with 4 atomic layers. The lowest 2 are held at the bulk's places. Its cell has 64 Re, and one adsorbate on one side, which is 0.95 per nm².", "search": "The learned potential PET-MAD with D3 and another learned potential proposed poses from 240 starts and 48 further moves. DFT took a few steps in 13 trials, and went on to relax 6. The search was for the whole molecule, and didn't look for its reactions, whose products may lie much lower. Starts were put in contact, so a barrier may lie between the gas and a structure here.", "known_errors": "Against 16 measured energies of NH₃ and small organic molecules on Cu, Ag, Au and Pt, r²SCAN+rVV10 failed our check. It missed them by 0.22 eV on average (31% of their mean), always binding too strongly, and changes between like cases by 0.22 eV (42%). The other methods' errors in the energies were 11% in rev-vdW-DF2, 34% in vdW-DF2 and 55% in RPBE (4 cases). None of those adsorbates had F or W. Against the RPA on its own structures, on Cu, Ru, Mo and TiN, r²SCAN+rVV10 bound molecules more strongly by 0.42 eV on average (44%, in 38 cases), and atoms and radicals by 0.45 eV (12%, in 17). rev-vdW-DF2 did so by 21% and 13%. In 70 random cases, two searches that were at least as thorough as this one differed by over 0.05 eV in five (by up to 1.2 eV, or about 50%), and in a sixth only one of them found a minimum with the molecule whole. So a lower structure is missed in a few per cent or more. In 25 cases, 1.3 to 2 times the area moved the energy by 0.02 eV on average (1%), and 0.19 at most. On ten metallic faces two more held layers moved CO's and O's energies by 0.06 eV on average (2%), and by 0.13 at most.", "doubts": ["Some of these results are doubtful; see the notes after them."], "adsorption_energy_eV": {"r²SCAN+rVV10": -1.26, "rev-vdW-DF2": -0.71, "vdW-DF2": null}, "why_null": {"vdW-DF2": "It didn't keep this form in that functional. It is split into F5W (bonded to the surface's Re) and F (bonded to the surface's Re). Within the adsorbate 1 W–F bond opened."}, "agreement": "The 2 functionals agree on the sign. They span 0.55 eV, or 44% of r²SCAN+rVV10's value.", "lower_product_from_another_start": {"about": "So in r²SCAN+rVV10 the whole adsorbate is at best metastable. The barrier to this wasn't calculated and may be high, and other products may lie lower.", "binding": "It is split into F5W (bonded to the surface's Re) and F (bonded to the surface's Re). Within the adsorbate 1 W–F bond opened.", "energy_from_the_same_zero_eV": {"r²SCAN+rVV10": -1.8, "rev-vdW-DF2": -1.14, "vdW-DF2": null}, "why_null": {"vdW-DF2": "It didn't keep this form in that functional. It is split into F4W (bonded to the surface's Re) and 2 × F (bonded to the surface's Re). Within the adsorbate 2 W–F bonds opened."}}, "in_r²SCAN+rVV10": {"geometry": {"about": "A bond here is a distance within 0.4 Å of the sum of two covalent radii, or 0.3 Å with H.", "binding": "Its W is bonded to 1 Re of the surface; 4 of its F are each bonded to 1 Re of the surface.", "bonds_to_the_surface": {"adsorbate W (which had bonds to 6 F) to surface Re": {"ang": [2.56], "bond_index_ICOBI": [0.81]}, "adsorbate F (which had bonds to 1 W) to surface Re": {"ang": [2.09, 2.19, 2.23, 2.25], "bond_index_ICOBI": [0.3, 0.21, 0.18, 0.17]}}, "height_of_its_lowest_F_over_the_outermost_Re_ang": 2.1, "its_most_changed_bonds_free_and_adsorbed_ang": {"W–F": [[1.838, 2.211], [1.838, 2.018], [1.838, 1.974], [1.838, 1.962]]}, "largest_move_in_the_slab_but_for_H_ang": {"Re": 0.18}, "shortest_distance_to_its_periodic_images_ang": 7.35}, "parts_of_the_energy_eV": {"straining_the_slab": 0.37, "straining_the_adsorbate": 4.88, "joining_the_two_in_those_shapes": -6.51}, "rVV10's_term_within_the_whole_eV": -0.64, "bader_charges_e": {"net_on_the_adsorbate's_atoms": -1.3, "at_its_closest_bonds_before_and_after": {"adsorbate W (which had bonds to 6 F)": [3.51, 2.6], "adsorbate F (which had bonds to 1 W)": [-0.58, -0.69], "surface Re": [-0.08, 0.03]}}, "dipole_of_the_free_adsorbate_debye": 0.0, "work_function_clean_and_covered_eV": [5.11, 5.9], "d_band_centre_of_the_clean_site_from_the_fermi_level_eV": {"Re": -0.39}, "other_relaxed_structures": [{"binding": "Its W is bonded to 1 Re of the surface; 5 of its F are each bonded to 1 Re of the surface.", "closest_bonds": ["adsorbate W (which had bonds to 6 F) to surface Re, 2.49 Å", "adsorbate F (which had bonds to 1 W) to surface Re, 2.22 Å"], "energy_from_the_same_zero_eV": -1.21}, {"binding": "3 of its F are each bonded to 1 Re of the surface.", "closest_bonds": ["adsorbate F (which had bonds to 1 W) to surface Re, 2.14 Å", "adsorbate F (which had bonds to 1 W) to surface Re, 2.14 Å"], "energy_from_the_same_zero_eV": -1.16}], "structure": {"about": "In Å, from the slab's nearest atom, with z along the outward normal.", "cell_ang": [[11.006, 0.0, 0.0], [-5.503, 9.532, 0.0], [0.0, 0.0, 28.0]], "adsorbate": ["W 0.35 2.76 2.26", "F 0.01 0.59 2.01", "F 1.62 3.95 2.94", "F 2.11 1.78 2.07", "F 0.31 2.01 3.98", "F -0.46 4.56 2.15", "F -1.58 2.43 2.16"], "nearest_atoms_of_the_slab": ["Re 0.00 0.00 0.00", "Re 1.52 2.31 0.03", "Re -1.42 2.36 -0.06", "Re -0.01 4.75 -0.05", "Re 2.79 -0.06 -0.14", "Re 4.18 2.37 -0.13", "Re -2.76 4.76 -0.14", "Re 2.77 4.75 -0.11", "Re -4.13 2.36 -0.12", "Re -2.76 -0.05 -0.12", "Re -1.36 7.13 -0.12", "Re 1.39 7.12 -0.10"]}}, "as_the_other_functionals_relaxed_it": {"rev-vdW-DF2": {"lattice_longer_by_percent": 0.5, "bond_from_its_W_to_Re_ang": 2.59}}, "orbital_levels_from_the_vacuum_eV": {"about": "An empty level within 1.2 eV of the vacuum is left out.", "r²SCAN+rVV10": {"free_adsorbate": {"highest_filled": -11.17, "lowest_empty": -5.23}}}, "notes_on_the_results": {"doubts": ["It counts as whole, but has 1 W–F bond stretched by over 18%, and so has gone part of the way to a reaction."]}, "runs_below": "They are those on the slab with its adsorbate, and any that ran out of memory. The references' had like inputs, and are left out with their warnings. The first steps were stopped after six on purpose, which the DFT code can call a failure.", "run_times": ["relaxations with a learned potential, and not DFT (71 atoms): 10 s on one shared H100.", "search for poses with the learned potential PET-MAD-S 1.6.0 and D3 (71 atoms): 739 s on 16 vCPUs (Intel Xeon).", "r²SCAN+rVV10 first steps from several poses in the DFT code, 4 runs (71 atoms): 436 to 905 s each on 8 vCPUs (AMD EPYC, Intel Xeon).", "r²SCAN+rVV10 relaxation, 6 runs (71 atoms): 78 to 466 s each on 8 vCPUs (AMD EPYC, Intel Xeon).", "r²SCAN+rVV10 single point (71 atoms): 902 s on 16 vCPUs (AMD EPYC).", "r²SCAN+rVV10 single point, 3 runs (71 atoms): 361 to 765 s each on 8 vCPUs (AMD EPYC, Intel Xeon).", "rev-vdW-DF2 relaxation, 2 runs (71 atoms): 141 to 297 s each on 8 vCPUs (AMD EPYC, Intel Xeon).", "rev-vdW-DF2 single point, 2 runs (71 atoms): 93 to 246 s each on 8 vCPUs (AMD EPYC, Intel Xeon).", "vdW-DF2 relaxation, 2 runs (71 atoms): 312 to 335 s each on 8 vCPUs (AMD EPYC, Intel Xeon).", "vdW-DF2 single point, 2 runs (71 atoms): 115 to 356 s each on 8 vCPUs (AMD EPYC, Intel Xeon)."]}